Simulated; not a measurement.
{"title": "On bare monoclinic HfO₂(-111), Zn(CH₃)₂ converts the oxide: one Hf atom leaves with CH₃ ligands, and the rest of the reagent stays", "sort": "conversion", "process": "A model of a step in thermal atomic layer etching. Materials and reagents are varied systematically, so this pair needn't be a known or workable etch.", "surface": "bare monoclinic HfO₂(-111). The reacting atom is one of the top Hf atoms, chosen for its low coordination. It starts with 6 O as neighbours.", "notation": "Each energy is that of its equation's right side less the left, so it's negative where energy is released. What isn't in square brackets is a gas.", "series": [{"series": "On oxides, Zn(CH₃)₂ converts the oxide: a metal atom leaves with CH₃ ligands, and the rest of the reagent stays", "what_changes": "the surface", "here": "bare monoclinic HfO₂(-111)"}, {"series": "On bare monoclinic HfO₂(-111), a reagent converts the oxide: one Hf atom leaves with CH₃ ligands, and the rest of the reagent stays", "what_changes": "the reagent", "here": "Zn(CH₃)₂"}], "method": {"slab": "The slab was cut from the bulk crystal, with 3 trilayers, of which the lowest is held. Its back is bare and relaxed. For this record DFT relaxed all but the 36 held atoms of the slab's 108 (Hf₃₆O₇₂), in a periodic cell of 11.87 by 12.09 Å at 114° (1.31 nm²) that is 27.5 Å high.", "dft": "Plane-wave PAW DFT in our DFT code, with a cutoff of 570 eV (around which the plane waves fade out), the Γ point alone, Gaussian smearing of 0.02 eV and a dipole correction. Each gas is one molecule in a box, at the same cutoff. Structures were converged on r²SCAN+rVV10's own forces, to 0.03 eV/Å unless a doubt says otherwise, by our optimiser, in which a learned potential only chooses the next point. Each energy is then a single point with a search for lower electronic states, magnetic ones included. The values in HSE06-D3(BJ), rev-vdW-DF2, RPBE and ωB97M-V are such single points on r²SCAN+rVV10's structures, and not those methods' own minima or saddles. RPBE has no dispersion term, so can put a state that dispersion binds, as it does a large adsorbed molecule, far too high.", "search": "Each changed surface was searched with the potential PET-MAD-S 1.6, learned from r²SCAN without spin, with D3(BJ) added, in 480 relaxations from random starts, short hot dynamics, ligands placed anew and hops of anions. Only forms in which every ligand is whole and bonded to some metal atom or the new centre, and no other metal atom has moved by over 1.6 Å, were counted. Those counts include a deeper search, from new starts and with more moves of anions, for the surface with 2 Zn in place of its Hf atom. Molecules' shapes and spins were searched with the learned potential OrbMol-v2. DFT relaxed the lowest one or few of each, and its own lowest is given. A lower form may exist."}, "known_errors": ["This sort of step hasn't been checked against measurements on surfaces.", "A search with twice the effort and another seed led DFT to a form of one of the changed surfaces over 0.1 eV lower in 11 of 46 repeated cases (by up to 1.33 eV). Those repeats were made without any deeper search. On halides, slabs with 1.5 to 2.1 times the atoms changed 12 cases' energies by 0.076 eV on average (2.1% of their mean size), and by at most 0.22. VASP, on the same structures and where it found the same total moments, changed 26 cases' energies by 0.035 eV on average (1.3% of their mean size), and by at most 0.18. A finer k-mesh changed 24 cases' energies by 0.007 eV on average (0.2% of their mean size), and by at most 0.08.", "With two or more ligands on the atom, one search alone can miss a far lower form. ", "Molecules and crystals passed our check of the changes between like cases, against measured or tabulated enthalpies, which include the vibrations that these energies lack. r²SCAN+rVV10's mean errors, with their shares of the enthalpies' mean size, were 0.17 eV (5%) for 19 sublimations of halides, 0.10 eV (9%) for 13 gaseous dimers and adducts, 0.31 eV (33%) for 9 gas reactions that each exchange two to four F for Cl (half of it from InF₃ alone) and 0.33 eV (35%) for 4 reactions that form gaseous acetylacetonates. In the first two groups its values mostly lie above the enthalpies. On r²SCAN+rVV10's structures the four shares were 4, 8, 50 and 52% in HSE06-D3(BJ); 11, 10, 39 and 46% in rev-vdW-DF2; 43, 42, 41 and 53% in RPBE; 4, 5, 35 and 24% in ωB97M-V.", "Energies are electronic ones, extrapolated to no smearing, with no zero-point, thermal or entropy terms and no spin–orbit coupling. They hold for this slab and coverage, and the slab's size wasn't varied for this case.", "These are differences between minima. No barrier was calculated, nor any decomposition of the ligands, and each gas is the one written molecule, though some would condense or form larger ones.", "A conversion counts from the free reagent and the bare surface, so it includes the binding of all that stays. The merely adsorbed reagent may lie far lower, so a negative value doesn't show that the oxide is etched."], "values": [{"quantity": "energy of the conversion", "definition": "[the starting surface] + 2 Zn(CH₃)₂ → [the surface with 2 Zn in place of its Hf atom] + Hf(CH₃)₄", "eV": {"r²SCAN+rVV10": 4.65, "HSE06-D3(BJ)": 4.73, "rev-vdW-DF2": 5.06, "RPBE": 5.39, "ωB97M-V": 5.0}, "agreement": "The 4 methods with dispersion agree on the sign, and span 0.41 eV, or 9% of r²SCAN+rVV10's value. RPBE, without dispersion, has the same sign as r²SCAN+rVV10."}], "states": {"about": "All of these are r²SCAN+rVV10's, unless a key names another method. An atom's number is its place in the cell, and a bonded neighbour is any atom within about 1.3 times the sum of the covalent radii. A slab's gap and edges are those of the whole thin slab at its k-points, surface states and underside included, so they aren't the material's own. Where a molecule has no bound empty level, its LUMO is a state of its box. The dipole is the whole cell's, and is positive where its positive end is on top. Numbers differ from state to state. Positions are those of the reacting atom, its ligands and their bonded neighbours, or of the atoms around a vacancy, with the vacuum along +z.", "each": [{"state": "the starting surface", "formula": "Hf₃₆O₇₂", "bonded_neighbours_Å": {"Hf99": "O106 1.97, O75 1.99, O96 2.11, O78 2.24, O102 2.26, O105 2.26"}, "bonds_that_tie_it_to_the_surface_Å": {"Hf99": [1.97, 1.99, 2.11, 2.24, 2.26, 2.26]}, "bader_charges_e": {"Hf99": 2.69}, "gap_eV": {"r²SCAN+rVV10": 4.56, "HSE06-D3(BJ)": 5.67}, "band_edges_from_the_vacuum_eV": {"r²SCAN+rVV10": {"highest_filled": -6.86, "lowest_empty": -2.3}, "HSE06-D3(BJ)": {"highest_filled": -7.54, "lowest_empty": -1.87}}, "dipole_e_Å": 0.0, "positions_Å": "O75 -0.26 2.71 12.28; O78 -3.05 3.57 12.62; O96 0.09 5.15 13.83; Hf99 -1.19 3.47 13.87; O102 -2.40 1.60 14.22; O105 -2.34 5.36 14.33; O106 0.33 2.60 14.77"}, {"state": "Zn(CH₃)₂", "formula": "ZnC₂H₆", "bonded_neighbours_Å": {"Zn1": "C2 1.91, C6 1.91"}, "bader_charges_e": {"Zn1": 0.8, "C6": -0.37}}, {"state": "the surface with 2 Zn in place of its Hf atom", "formula": "Hf₃₅Zn₂O₇₂", "other_starts_relaxed_by_dft_lie_higher_by_eV": [0.0, 0.05], "bonded_neighbours_Å": {"Zn108": "O96 1.89, O75 1.95, O78 1.95, O104 2.28, Zn109 2.76", "Zn109": "O105 1.76, O101 1.81, Zn108 2.76"}, "bonds_that_tie_it_to_the_surface_Å": {"Zn108": [1.89, 1.95, 1.95, 2.28], "Zn109": [1.76, 1.81]}, "bader_charges_e": {"Zn108": 1.31, "Zn109": 1.19}, "gap_eV": {"r²SCAN+rVV10": 4.06, "HSE06-D3(BJ)": 5.18}, "band_edges_from_the_vacuum_eV": {"r²SCAN+rVV10": {"highest_filled": -6.63, "lowest_empty": -2.57}, "HSE06-D3(BJ)": {"highest_filled": -7.35, "lowest_empty": -2.17}}, "dipole_e_Å": 0.06, "positions_Å": "O75 -0.24 2.49 12.35; O78 -3.06 3.52 12.66; O96 0.07 5.20 13.77; O101 -2.54 1.25 14.54; O104 -2.39 5.54 14.31; O105 0.72 2.51 15.04; Zn108 -1.22 3.97 13.15; Zn109 -0.95 1.95 15.02"}, {"state": "Hf(CH₃)₄", "formula": "HfC₄H₁₂", "bonded_neighbours_Å": {"Hf1": "C10 2.19, C6 2.19, C14 2.19, C2 2.19"}, "bader_charges_e": {"Hf1": 2.28, "C2": -0.54, "C6": -0.54, "C10": -0.54, "C14": -0.54}, "homo_lumo_gap_eV": {"r²SCAN+rVV10": 5.08, "HSE06-D3(BJ)": 6.06}, "positions_Å": "Hf1 8.28 8.61 8.86; C2 7.05 6.81 9.03; H3 7.47 6.09 9.75; H4 6.03 7.04 9.38; H5 6.95 6.29 8.08; C6 7.37 9.99 7.41; H7 7.28 9.53 6.42; H8 6.37 10.30 7.72; H9 7.97 10.90 7.30; C10 8.41 9.60 10.82; H11 7.42 9.87 11.20; H12 8.87 8.95 11.57; H13 9.00 10.52 10.77; C14 10.29 8.07 8.19; H15 10.29 7.67 7.17; H16 10.97 8.93 8.20; H17 10.75 7.30 8.83"}]}, "run_times": ["r²SCAN+rVV10 relaxation in our DFT code, with the learned potential PET-MAD choosing the steps, 4 runs (108 to 109 atoms): 40 to 124 s each on 16 vCPUs (AMD EPYC, Intel Xeon).", "r²SCAN+rVV10 single point in our DFT code, with a search for lower electronic states, 4 runs (108 to 109 atoms): 88 to 261 s each on 16 vCPUs (AMD EPYC, Intel Xeon).", "search for low forms with the learned potential PET-MAD and D3(BJ), 3 runs (109 to 111 atoms): 1,664 to 3,547 s each on 16 vCPUs (AMD EPYC, Intel Xeon).", "search for low forms with the learned potential PET-MAD and D3(BJ), 2 runs (108 to 111 atoms): 1,807 to 2,414 s each on 32 vCPUs (AMD EPYC).", "rev-vdW-DF2 single point in our DFT code, with a search for lower electronic states, 2 runs (108 to 109 atoms): 42 to 83 s each on 16 vCPUs (AMD EPYC).", "RPBE single point in our DFT code, with a search for lower electronic states, 2 runs (108 to 109 atoms): 43 to 316 s each on 16 vCPUs (AMD EPYC, Intel Xeon).", "HSE06-D3(BJ) single point in our DFT code, with a search for lower electronic states (108 atoms): 19 s on one H200.", "ωB97M-V single point in our DFT code, with a search for lower electronic states (108 atoms): 45 s on one H200.", "search for a molecule's low forms with the learned potential OrbMol-v2, 2 runs (9 to 17 atoms): 13 to 46 s each on 8 vCPUs (AMD EPYC, Intel Xeon).", "r²SCAN+rVV10 relaxation of a molecule in our DFT code, with the learned potential OrbMol-v2 choosing the steps, 2 runs (9 to 17 atoms): 20 to 26 s each on 16 vCPUs (AMD EPYC).", "r²SCAN+rVV10 single point of a molecule in our DFT code, with a search for lower electronic states, 2 runs (9 to 17 atoms): 43 to 92 s each on 8 vCPUs (AMD EPYC).", "rev-vdW-DF2 single point of a molecule in our DFT code, with a search for lower electronic states, 2 runs (9 to 17 atoms): 28 to 53 s each on 8 vCPUs (AMD EPYC).", "RPBE single point of a molecule in our DFT code, with a search for lower electronic states, 2 runs (9 to 17 atoms): 15 to 34 s each on 8 vCPUs (AMD EPYC).", "HSE06-D3(BJ) single point of a molecule in our DFT code, with a search for lower electronic states (9 atoms): 36 s on 8 vCPUs (AMD EPYC).", "a run of our DFT code that needed more memory (9 atoms): 50 s on 8 vCPUs (AMD EPYC).", "ωB97M-V single point of a molecule in our DFT code, with a search for lower electronic states, 2 runs (9 to 17 atoms): 18 to 21 s each on one H200.", "HSE06-D3(BJ) single point in our DFT code, with a search for lower electronic states (109 atoms): 20 s on one H100.", "ωB97M-V single point in our DFT code, with a search for lower electronic states (109 atoms): 53 s on one H100.", "HSE06-D3(BJ) single point of a molecule in our DFT code, with a search for lower electronic states (17 atoms): 12 s on one H100."]}